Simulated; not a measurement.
{"formula": "SrTiV2O8", "space_group": "C2/m", "property": "elastic stiffness", "method": {"name": "r²SCAN, from the stresses under strains of about 1% with the atoms relaxed, at 0 K", "program": "dft", "known_error": "In our tests of r²SCAN on semiconductors and insulators without moments, the bulk modulus was typically 6% from the measured one (167 crystals), and the shear modulus 4%, mostly too high (57)."}, "notes": ["The constants are the independent ones, in Voigt's notation, with x along a and y in the plane of a and b.", "The first three moduli are a polycrystal's, as Hill's means of Reuss's and Voigt's bounds, and they give the sound speeds and the Debye temperature. The hydrostatic bulk modulus is a single crystal's, in the limit of zero pressure. The minimum conductivity is Cahill's estimate of what vibrations alone would carry in the same solid fully disordered, at high temperature, and isn't the crystal's.", "An elastically stable crystal can still have unstable vibrations.", "The remaining notes are on the crystal's structure and ground state.", "In our tests on thirteen oxides of pentavalent V, the gap in r²SCAN was from 13% narrower than the measured one to 30% wider, and more often wider."], "caution": "Some of these results are doubtful; see the notes after them.", "values": {"bulk_modulus_GPa": 62.1, "shear_modulus_GPa": 36.2, "young_modulus_GPa": 90.9, "poisson_ratio": 0.26, "elastically_stable": true, "elastic_constants_GPa": {"C11": 80.6, "C12": 47.2, "C13": 29.8, "C22": 183, "C23": 57.1, "C33": 115, "C44": 48.2, "C55": 31.2, "C66": 36.7, "C15": -23.1, "C25": -11.5, "C35": -3.2, "C46": -7.9}, "density_g_per_cm3": 3.52, "hydrostatic_bulk_modulus_GPa": 52.3, "bulk_modulus_bounds_GPa": [52.3, 71.9], "shear_modulus_bounds_GPa": [32.9, 39.5], "universal_anisotropy_index": 1.4, "bulk_over_shear_modulus": 1.72, "young_moduli_along_x_y_z_GPa": [52.7, 140, 92.8], "linear_compressibilities_along_x_y_z_per_TPa": [12.8, 1.24, 5.06], "longitudinal_sound_speed_km_per_s": 5.6, "transverse_sound_speed_km_per_s": 3.21, "mean_sound_speed_km_per_s": 3.56, "debye_temperature_K": 436, "minimum_lattice_thermal_conductivity_W_per_m_K": 1.1}, "structure": {"cell": {"a": 8.569, "b": 5.608, "c": 7.175, "beta": 91.98}, "sites": [["Sr", "2a", 0, 0, 0], ["Ti", "2c", 0, 0, 0.5], ["V", "4i", 0.367, 0, 0.7182], ["O", "4i", 0.2213, 0, 0.5523], ["O", "4i", 0.2962, 0, 0.9287], ["O", "8j", 0.022, 0.2403, 0.3037]], "relaxed_in": "r²SCAN", "starting_structure": "a calculated one, made by putting other elements into a structure from the Materials Project or the Crystallography Open Database and relaxing it with the learned potential PET-OMat"}, "ground_state": {"method": "r²SCAN", "program": "dft", "energy_above_hull_meV_per_atom": 5, "magnetic_order": "none"}, "notes_on_the_results": {"notes": ["The crystal is so anisotropic that its polycrystal's bulk modulus, and what follows from that, is only a rough guide.", "The remaining notes are on the crystal's structure and ground state.", "The crystal lies 5 meV per atom above another structure of this formula, one built by analogy with a form of SrTiP₂O₈, in space group C2/c."]}, "run_times": {"this_property": ["r²SCAN relaxation in a fixed cell for the elastic constants, 9 runs (12 atoms, 100 k-points): from 7 s (1 step) to 17 s (5 steps) on 16 vCPUs (AMD EPYC), summing to 1.9 min."]}}